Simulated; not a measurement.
{"formula": "KCr3S5", "space_group": "C2/m", "property": "refractive index and optical absorption", "method": {"name": "r²SCAN by independent particles, moved to HSE06's gap, without excitons, local fields, phonons or spin–orbit coupling", "program": "dft", "known_error": "We have no test on magnets, and in our tests on 54 other crystals with direct gaps over 1.2 eV, it missed the refractive index measured below the gap by 3% on average."}, "notes": ["In a magnet one shift for all transitions is crude, and those within an ion's own shell, which colour many such crystals, are missing. Its magnetic order, with its orbitals, has less symmetry than the given structure, and so adds to any difference between polarisations. Domains, or warmth, would average that part out.", "HSE06 can open a false gap in a magnetic chalcogenide, pnictide or intermetallic compound of V, Cr, Fe, Co or Ni that is really a metal, or make a real gap far too wide: in one of our tests three times the measured one.", "The onsets share the error of HSE06's gap. In our tests on 44 magnetic insulators of 3d metals, HSE06 missed the measured gap, mostly an edge of absorption, by 0.7 eV on average, and was usually too wide.", "The remaining notes are on the crystal's structure and ground state.", "r²SCAN can choose the wrong magnetic order, or give one to a crystal that really has none."], "caution": "The crystal's structure or ground state is in some doubt; see the notes after the results.", "values": {"refractive_index_at_long_wavelengths": 2.74, "electronic_permittivity": 7.52, "refractive_index_at_589_nm": 3.11, "refractive_index_at_589_nm_by_polarisation": {"at 10° from a": 3.0, "nearly perpendicular to the ab plane": 3.09, "along b": 3.25}, "birefringence_at_long_wavelengths": 0.159, "birefringence_at_589_nm": 0.245, "abbe_number": null, "onset_of_direct_absorption_at_1_per_μm_eV": 2.48, "onset_above_band_gap_eV": 0.4, "onset_of_direct_absorption_at_10_per_μm_eV": 2.63, "direct_absorption_at_589_nm_per_μm": 0, "efficiency_of_an_ideal_solar_cell_0.5_μm_thick_by_direct_absorption_percent": 11.0}, "structure": {"cell": {"a": 19.297, "b": 3.523, "c": 12.169, "beta": 123.39}, "sites": [["K", "4i", 0.2463, 0, 0.327], ["Cr", "2a", 0, 0, 0], ["Cr", "2c", 0, 0, 0.5], ["Cr", "4i", 0.3368, 0, 0.1119], ["Cr", "4i", 0.4827, 0, 0.7273], ["S", "4i", 0.0737, 0, 0.8909], ["S", "4i", 0.0959, 0, 0.4234], ["S", "4i", 0.2433, 0, 0.8827], ["S", "4i", 0.4176, 0, 0.8455], ["S", "4i", 0.4251, 0, 0.3494]], "relaxed_in": "r²SCAN", "starting_structure": "a calculated one from the Materials Project"}, "ground_state": {"method": "r²SCAN", "program": "dft", "energy_above_hull_meV_per_atom": 0, "magnetic_order": "antiferromagnetic"}, "notes_on_the_results": {"notes": ["Every transition is moved up by 0.91 eV, which makes the least direct gap 2.35 eV, as in HSE06. The band gap in HSE06 is 2.08 eV, and without phonons nothing is absorbed between the two.", "The transition across r²SCAN's least direct gap is forbidden or nearly so: its Kane energy 2|p|²/m is under 0.01 eV. The first transition at that point whose mean Kane energy is 1 eV or more lies 1.47 eV higher.", "The polarisations' onsets lie close together: their spread, from where one reaches 1 per μm to where all do, is 0.03 eV.", "Up to 9 eV, the mean ε₂, smoothed, has peaks of 8.1 at 3.6 eV and 8.8 at 5.3 eV.", "The mean index rises by 0.7091 from 656 to 486 nm, for an Abbe number of 3.0, which doesn't count, since the crystal absorbs at or near those wavelengths.", "Sunlight (AM1.5G) offers 12.8 mA/cm² above the band gap of 2.08 eV, of which a film 500 nm thick on a mirror, with no reflection at its front, absorbs 6.8 by direct transitions. With only the radiative loss of a perfect absorber with that gap, a film's efficiency would be 11.0%.", "The remaining notes are on the crystal's structure and ground state.", "In its magnetic order, a distortion shifts atoms by up to 0.04 Å, which is averaged out in the structure that is given.", "Without a U, the gap in r²SCAN of a compound with moments on an open d shell can be several times too narrow."]}, "run_times": {"this_property": ["HSE06 single point with band energies (36 atoms, 12 k-points, bands at 5 k-points, spin-polarised): 3.0 min on 32 vCPUs (AMD EPYC).", "r²SCAN single point with independent-particle optics, 2 runs (36 atoms, 90 k-points, spin-polarised): 5.3 min (1 k-point for the optics, 110 empty bands) and 96 min (194 empty bands) on 16 vCPUs (AMD EPYC).", "Together these used 29 vCPU-hours."]}}